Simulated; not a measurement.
{"material": "Sm on ZnS(110)", "family": "semiconductors under one contact", "design": {"semiconductor": "ZnS", "face": "(110)", "contact": "Sm"}, "name": "Sm on ZnS(110)", "semiconductor": "ZnS", "semiconductor_face": "(110)", "contact": "Sm", "contact_structure": "double hcp", "contact_space_group": "P6_3/mmc", "spin": "none, so any magnetic order is left out", "terminating_element": null, "segregated_element": null, "method": "Periodic cells of alternating semiconductor and contact, each with two interfaces and its own orientation of the contact, which takes the strain. The learned potential PET-MAD chose each cell's endings and arrangement. Our DFT code then relaxed all but the semiconductor's middle in r²SCAN (PAW, 480 eV). A barrier joins r²SCAN's Fermi level to the bulk's HSE06 band edges through the electrostatic potential in that middle, with spin–orbit coupling in the valence edge. It and the interface energy are means of the cell's two interfaces. The interface energy is against the bulk semiconductor and the strained contact, whose strain energy is the learned potential's, at the chemical potentials given, which are in the middle of any range that is left free, and against the pure element for any added atoms. That with no reservoir has each cell at the potentials that favour it least, of those that the two crystals allow. A relaxation has settled once its forces are under 0.12 eV/Å and the next step promises under 0.03 eV, or once they are under 0.35 eV/Å and two steps have gained under 0.03 eV.", "check_against_measurements": {"summary": "The calculated electron barriers were compared with 84 published values, for cleanly laid metals and a few silicides on 16 semiconductors, and their difference between two semiconductors under one contact was 0.42 eV off (root mean square), or 0.38 eV without two partly finished cases. Diamond, SiC, GaN and ZnO were then set aside, as their barriers had been 0.6 to 1.2 eV off in separate checks of changing the contact, and on the other eleven it was 0.30 eV off, against 0.58 eV for predicting none, with barriers that were 0.16 eV too low on average, and nearly 0.4 eV on ZnS, ZnTe and CdTe. The difference between two contacts on one III–V crystal was worse than predicting none, and so was that between two nitrides or other such compounds on Si or Ge. On Ge, counting a later comparison, six of the seven contacts that were calculated under 0.35 eV measure 0.49 to 0.60. The ordered alloys, InAs, GaSb, AlSb, AlP, BP, BAs, BeTe, CdSe, the polar faces of CdS, compound contacts on any of these but Si and Ge, hole barriers, interface energies and the effect of changing the face are unchecked.", "properties": {"electron barrier": {"bar": "missed, with an error in a change of 0.42 eV, against a bar of 0.40 and 1.50 for predicting no change, once two partly finished cases are counted", "least_change_taken_as_resolved": "0.45 eV"}}, "failed": {"a barrier's change between two contacts on one III–V crystal": "an error in a change of 0.22 eV, against a bar of 0.40 and 0.17 for predicting no change", "a barrier's change between two nitrides or other such compounds on Si or Ge": "an error in a change of 0.36 eV, against a bar of 0.40 and 0.26 for predicting no change"}}, "known_limit": "Where our DFT code holds a lanthanide's 4f shell in the core, it uses pslibrary's PAW files with an added f projector. That projector was set by agreement with VASP, so a repeat in VASP isn't wholly independent.", "notes": ["the 4f electrons of Sm are held in the core, as for a trivalent atom", "every interface is clean and at 0 K; the search lets the outer 3 to 4 Å of each crystal mix, which for a reactive metal can take up most or all of the contact, as that may be only 11 Å thick", "the search is short and can miss the lowest arrangement, and the barriers have no image lowering or band bending", "the k-mesh is shifted to leave out the zone's centre, so states at a band's very edge aren't sampled; a negative barrier means that the Fermi level lies in the band, and its size is rough", "VASP supplied the band edges' small steps from the k-mesh to the true extrema, and the spin–orbit shift", "the learned potential was given Y in place of Sm"], "caution": "Some of these results are doubtful; see the notes after them.", "electron_barrier_eV": 0.88, "hole_barrier_eV": 2.47, "hse06_band_gap_eV": 3.36, "interface_energy_J_per_m2": -3.9, "interface_energy_with_no_reservoir_J_per_m2": -2.94, "values_are": "means over the cells", "cells_without_a_result": 0, "barrier_standard_error_eV": 0.14, "barrier_standard_error_is": "from the 0.14 eV by which such a contact's cells usually scatter", "chemical_potentials_against_the_elements_eV": {"Zn": -0.98, "S": -0.98, "Sm": 0.0}, "cells": [{"contact_face": "(0001)", "contact_strains_percent": [6.5, -4.6], "area_angstrom2": 82.1, "formula": "S59Sm55Zn49", "electron_barrier_eV": 0.88, "hole_barrier_eV": 2.47, "interface_energy_J_per_m2": -3.9, "depth_of_the_deepest_atom_whose_bonding_differs_from_the_bulks_angstrom": 3.9, "k_mesh": [4, 2, 1], "largest_force_eV_per_angstrom": 0.09, "relaxation_settled": true, "thickest_mixed_layer_angstrom": 9.7, "contact_atoms": 55, "contact_atoms_over_3.6_angstrom_from_the_semiconductors": 25, "structure_from_the_learned_potential": {"lattice_angstrom": [[3.81, 5.388, 0.0], [-11.43, 5.388, 0.0], [4.305, -0.169, 46.74]], "species": ["Sm", "Sm", "Sm", "Sm", "Sm", "Sm", "Sm", "S", "S", "S", "S", "S", "Zn", "Sm", "Sm", "Sm", "Sm", "Sm", "Sm", "S", "Zn", "S", "S", "S", "S", "Zn", "Zn", "Zn", "S", "Zn", "Zn", "S", "Zn", "S", "S", "S", "S", "S", "S", "Zn", "Zn", "Zn", "Zn", "S", "S", "S", "S", "Zn", "Zn", "Zn", "Zn", "S", "S", "S", "S", "Zn", "Zn", "Zn", "Zn", "S", "S", "S", "S", "Zn", "Zn", "Zn", "Zn", "S", "S", "S", "S", "Zn", "Zn", "Zn", "Zn", "S", "S", "S", "S", "Zn", "Zn", "Zn", "Zn", "S", "S", "S", "S", "Zn", "Zn", "Zn", "Zn", "S", "S", "S", "Zn", "S", "Zn", "Zn", "Zn", "Sm", "S", "Zn", "Zn", "S", "S", "S", "Zn", "Zn", "Zn", "Zn", "Zn", "Zn", "Zn", "S", "Sm", "Sm", "Sm", "Sm", "Sm", "Sm", "S", "S", "S", "S", "S", "S", "S", "Sm", "Sm", "Sm", "Sm", "Sm", "Sm", "Sm", "S", "Sm", "Sm", "Sm", "Sm", "Sm", "Sm", "Sm", "Sm", "Sm", "Sm", "Sm", "Sm", "Sm", "Sm", "Sm", "Sm", "Sm", "Sm", "Sm", "Sm", "Sm", "Sm", "Sm", "Sm", "Sm", "Sm", "Sm", "Sm"], "cartesian_positions_angstrom": [[-6.895, 6.052, -15.596], [-4.508, 3.521, -15.099], [-6.263, 10.014, -15.117], [-1.64, 1.345, -15.08], [-3.89, 7.477, -14.977], [-1.249, 5.103, -15.008], [1.755, 2.957, -15.067], [-0.013, 6.882, -13.394], [3.039, 4.761, -13.417], [-8.449, 6.439, -13.433], [-0.416, 3.064, -13.289], [-3.535, 5.324, -13.236], [-4.724, 9.086, -12.749], [-6.085, 5.127, -12.125], [0.884, 4.882, -11.825], [-10.622, 6.421, -11.889], [-7.356, 8.301, -11.727], [-2.73, 3.24, -11.663], [-3.144, 7.128, -11.203], [-5.081, 3.37, -10.454], [-8.667, 4.468, -10.302], [-1.439, 5.199, -10.389], [1.834, 2.84, -10.155], [-5.63, 7.004, -10.035], [-1.855, 1.348, -9.742], [-7.379, 10.339, -9.469], [0.245, 5.479, -8.908], [-5.644, 7.928, -7.695], [-7.724, 4.092, -7.861], [-9.495, 8.137, -7.659], [-2.004, 2.803, -7.552], [-3.729, 4.243, -7.666], [-5.674, 3.144, -7.474], [-7.552, 9.332, -7.446], [0.005, 3.976, -7.321], [-5.722, 6.679, -5.753], [-1.914, 6.854, -5.805], [-9.511, 6.728, -5.794], [-1.891, 1.349, -5.744], [-7.648, 5.326, -5.792], [-3.765, 5.395, -5.696], [0.021, 0.028, -5.65], [-0.034, 5.512, -5.56], [-7.62, 4.041, -3.81], [-3.81, 4.041, -3.81], [-7.62, 9.429, -3.81], [0.0, 4.041, -3.81], [-5.715, 8.082, -3.81], [-5.715, 2.694, -3.81], [-9.525, 8.082, -3.81], [-1.905, 2.694, -3.81], [-5.715, 6.735, -1.905], [-1.905, 6.735, -1.905], [-9.525, 6.735, -1.905], [-1.905, 1.347, -1.905], [-7.62, 5.388, -1.905], [-3.81, 5.388, -1.905], [0.0, 0.0, -1.905], [0.0, 5.388, -1.905], [-7.62, 4.041, 0.0], [-3.81, 4.041, 0.0], [-7.62, 9.429, 0.0], [0.0, 4.041, 0.0], [-5.715, 8.082, 0.0], [-5.715, 2.694, 0.0], [-9.525, 8.082, 0.0], [-1.905, 2.694, 0.0], [-5.715, 6.735, 1.905], [-1.905, 6.735, 1.905], [-9.525, 6.735, 1.905], [-1.905, 1.347, 1.905], [-7.62, 5.388, 1.905], [-3.81, 5.388, 1.905], [0.0, 0.0, 1.905], [0.0, 5.388, 1.905], [-7.62, 4.041, 3.81], [-3.81, 4.041, 3.81], [-7.62, 9.429, 3.81], [0.0, 4.041, 3.81], [-5.715, 8.082, 3.81], [-5.715, 2.694, 3.81], [1.905, 2.694, 3.81], [-1.905, 2.694, 3.81], [-5.719, 6.768, 5.771], [-1.896, 6.812, 5.812], [-9.517, 6.717, 5.695], [-1.913, 1.243, 5.651], [-7.612, 5.384, 5.745], [-3.81, 5.45, 5.674], [0.043, -0.036, 5.715], [-0.054, 5.378, 5.678], [0.012, 3.921, 7.484], [-7.627, 9.416, 7.625], [-3.758, 4.15, 7.592], [-5.725, 2.892, 7.694], [-7.684, 4.132, 7.735], [-9.484, 8.005, 7.622], [-1.989, 2.557, 7.464], [-5.708, 8.038, 7.753], [-1.696, 4.95, 9.169], [-9.568, 6.748, 9.58], [-7.402, 10.322, 9.767], [-7.612, 5.302, 9.794], [-2.179, 7.398, 9.848], [-6.002, 7.009, 9.86], [-2.113, 2.124, 9.826], [-4.132, 6.037, 10.826], [-8.14, 8.185, 11.219], [-0.374, 6.931, 11.356], [0.036, 1.878, 11.226], [2.14, 5.071, 11.476], [-2.966, 3.896, 11.576], [-0.359, 4.331, 11.698], [-7.732, 4.371, 11.966], [-6.767, 10.224, 13.162], [-2.096, 1.827, 13.508], [-5.224, 3.814, 13.367], [-7.422, 6.44, 13.61], [1.322, 3.285, 13.655], [-1.856, 5.598, 13.708], [0.45, 5.372, 15.169], [0.025, 1.477, 15.137], [-5.33, 6.0, 15.089], [-2.916, 3.719, 15.281], [-7.976, 8.523, 15.2], [-8.721, 4.725, 15.225], [-2.403, 7.664, 15.322], [2.669, 5.116, 16.826], [-0.701, 3.553, 16.938], [-4.052, 1.96, 17.005], [-5.957, 8.138, 16.872], [-9.333, 6.743, 16.938], [-6.667, 4.395, 16.974], [-3.441, 5.768, 17.074], [0.669, 5.318, 18.524], [-6.616, 10.226, 19.895], [-7.197, 6.395, 19.857], [-1.756, 1.767, 19.957], [1.53, 3.253, 19.984], [-4.55, 4.046, 19.969], [-1.392, 5.572, 20.112], [-3.963, 7.895, 19.911], [-6.128, 8.188, 22.786], [-6.674, 4.324, 22.786], [2.619, 5.095, 22.833], [-9.37, 6.62, 22.836], [-3.923, 2.014, 22.848], [-0.655, 3.552, 22.895], [-3.431, 5.881, 22.89], [-6.661, 10.204, 25.738], [-7.199, 6.383, 25.725], [-1.781, 1.674, 25.761], [1.479, 3.28, 25.796], [-4.484, 4.049, 25.684], [-1.254, 5.609, 25.791], [-3.95, 7.976, 25.696], [-8.242, 4.596, 28.679], [-4.947, 6.165, 28.595], [0.417, 1.368, 28.72], [-7.718, 8.413, 28.726], [-2.321, 3.591, 28.656], [0.836, 5.286, 28.821], [-1.724, 7.844, 28.606]]}, "structure_relaxed_in_r2scan": {"lattice_angstrom": [[3.81, 5.388, 0.0], [-11.43, 5.388, 0.0], [4.505, -0.064, 47.267]], "species": ["Sm", "Sm", "Sm", "Sm", "Sm", "Sm", "Sm", "S", "S", "S", "S", "S", "Zn", "Sm", "Sm", "Sm", "Sm", "Sm", "Sm", "S", "Zn", "S", "S", "S", "S", "Zn", "Zn", "Zn", "S", "Zn", "Zn", "S", "Zn", "S", "S", "S", "S", "S", "S", "Zn", "Zn", "Zn", "Zn", "S", "S", "S", "S", "Zn", "Zn", "Zn", "Zn", "S", "S", "S", "S", "Zn", "Zn", "Zn", "Zn", "S", "S", "S", "S", "Zn", "Zn", "Zn", "Zn", "S", "S", "S", "S", "Zn", "Zn", "Zn", "Zn", "S", "S", "S", "S", "Zn", "Zn", "Zn", "Zn", "S", "S", "S", "S", "Zn", "Zn", "Zn", "Zn", "S", "S", "S", "Zn", "S", "Zn", "Zn", "Zn", "Sm", "S", "Zn", "Zn", "S", "S", "S", "Zn", "Zn", "Zn", "Zn", "Zn", "Zn", "Zn", "S", "Sm", "Sm", "Sm", "Sm", "Sm", "Sm", "S", "S", "S", "S", "S", "S", "S", "Sm", "Sm", "Sm", "Sm", "Sm", "Sm", "Sm", "S", "Sm", "Sm", "Sm", "Sm", "Sm", "Sm", "Sm", "Sm", "Sm", "Sm", "Sm", "Sm", "Sm", "Sm", "Sm", "Sm", "Sm", "Sm", "Sm", "Sm", "Sm", "Sm", "Sm", "Sm", "Sm", "Sm", "Sm", "Sm"], "cartesian_positions_angstrom": [[-7.132, 5.922, -15.832], [-4.71, 3.528, -15.23], [-6.364, 9.974, -15.355], [-1.762, 1.346, -15.249], [-4.149, 7.297, -15.243], [-1.347, 5.059, -15.209], [1.701, 2.92, -15.199], [-0.189, 6.903, -13.457], [3.002, 4.748, -13.558], [-8.548, 6.357, -13.517], [-0.477, 3.067, -13.436], [-3.557, 5.306, -13.348], [-4.65, 9.127, -12.995], [-6.066, 5.267, -12.125], [0.827, 4.886, -11.924], [-10.735, 6.461, -11.914], [-7.401, 8.301, -11.854], [-2.728, 3.24, -11.735], [-3.048, 7.151, -11.322], [-5.08, 3.467, -10.408], [-8.817, 4.287, -10.438], [-1.45, 5.183, -10.293], [1.828, 2.875, -10.093], [-5.55, 7.161, -9.976], [-1.748, 1.311, -9.682], [-7.505, 10.254, -9.524], [0.393, 5.289, -8.992], [-5.588, 7.955, -7.654], [-7.686, 4.128, -7.829], [-9.46, 8.144, -7.616], [-1.965, 2.741, -7.621], [-3.684, 4.208, -7.632], [-5.654, 3.166, -7.5], [-7.515, 9.338, -7.442], [0.021, 3.949, -7.28], [-5.696, 6.679, -5.726], [-1.898, 6.861, -5.802], [-9.49, 6.72, -5.76], [-1.884, 1.35, -5.728], [-7.624, 5.32, -5.802], [-3.732, 5.397, -5.703], [0.028, 0.034, -5.664], [-0.029, 5.519, -5.576], [-7.62, 4.041, -3.81], [-3.81, 4.041, -3.81], [-7.62, 9.429, -3.81], [0.0, 4.041, -3.81], [-5.715, 8.082, -3.81], [-5.715, 2.694, -3.81], [-9.525, 8.082, -3.81], [-1.905, 2.694, -3.81], [-5.715, 6.735, -1.905], [-1.905, 6.735, -1.905], [-9.525, 6.735, -1.905], [-1.905, 1.347, -1.905], [-7.62, 5.388, -1.905], [-3.81, 5.388, -1.905], [0.0, 0.0, -1.905], [0.0, 5.388, -1.905], [-7.62, 4.041, 0.0], [-3.81, 4.041, 0.0], [-7.62, 9.429, 0.0], [0.0, 4.041, 0.0], [-5.715, 8.082, 0.0], [-5.715, 2.694, 0.0], [-9.525, 8.082, 0.0], [-1.905, 2.694, 0.0], [-5.715, 6.735, 1.905], [-1.905, 6.735, 1.905], [-9.525, 6.735, 1.905], [-1.905, 1.347, 1.905], [-7.62, 5.388, 1.905], [-3.81, 5.388, 1.905], [0.0, 0.0, 1.905], [0.0, 5.388, 1.905], [-7.62, 4.041, 3.81], [-3.81, 4.041, 3.81], [-7.62, 9.429, 3.81], [0.0, 4.041, 3.81], [-5.715, 8.082, 3.81], [-5.715, 2.694, 3.81], [1.905, 2.694, 3.81], [-1.905, 2.694, 3.81], [-5.74, 6.778, 5.763], [-1.91, 6.793, 5.836], [-9.522, 6.703, 5.643], [-1.893, 1.236, 5.626], [-7.614, 5.379, 5.741], [-3.847, 5.472, 5.644], [0.057, -0.061, 5.736], [-0.046, 5.387, 5.677], [0.027, 3.967, 7.482], [-7.62, 9.383, 7.618], [-3.804, 4.078, 7.462], [-5.766, 2.91, 7.736], [-7.703, 4.106, 7.684], [-9.479, 8.02, 7.539], [-1.936, 2.595, 7.393], [-5.706, 7.992, 7.815], [-1.852, 5.131, 9.011], [-9.545, 6.617, 9.339], [-7.464, 10.36, 9.736], [-7.58, 5.323, 9.735], [-2.137, 7.577, 9.968], [-5.859, 6.861, 9.843], [-2.088, 2.23, 9.714], [-4.162, 6.206, 11.296], [-9.148, 7.968, 11.191], [-0.232, 7.035, 11.24], [-0.221, 1.863, 11.299], [2.317, 5.031, 11.535], [-2.682, 3.829, 11.536], [-0.182, 4.473, 11.503], [-7.879, 4.383, 11.866], [-6.679, 10.381, 13.188], [-2.23, 1.736, 13.681], [-5.182, 3.897, 13.411], [-7.235, 6.587, 13.305], [1.181, 3.325, 13.7], [-1.929, 5.66, 13.618], [0.325, 5.359, 15.305], [0.013, 1.446, 15.216], [-5.361, 6.078, 15.185], [-2.959, 3.797, 15.326], [-7.96, 8.571, 15.088], [-8.564, 4.845, 15.13], [-2.46, 7.7, 15.386], [2.608, 5.079, 16.916], [-0.739, 3.515, 17.047], [-4.079, 1.997, 17.101], [-5.908, 8.258, 16.822], [-9.292, 6.77, 16.98], [-6.644, 4.449, 17.108], [-3.445, 5.799, 17.213], [0.61, 5.328, 18.714], [-6.559, 10.231, 19.981], [-7.15, 6.395, 20.071], [-1.727, 1.763, 20.162], [1.592, 3.232, 20.158], [-4.535, 4.027, 20.167], [-1.405, 5.589, 20.457], [-3.982, 7.908, 20.138], [-6.112, 8.168, 22.955], [-6.636, 4.228, 22.989], [2.67, 5.075, 23.037], [-9.35, 6.566, 23.049], [-3.83, 2.058, 23.121], [-0.562, 3.546, 23.15], [-3.466, 5.856, 23.189], [-6.599, 10.206, 25.967], [-7.137, 6.372, 25.93], [-1.706, 1.682, 25.992], [1.564, 3.278, 26.004], [-4.427, 4.07, 25.994], [-1.176, 5.61, 26.022], [-3.884, 7.972, 25.973], [-8.262, 4.635, 28.909], [-5.041, 6.234, 28.892], [0.458, 1.472, 28.953], [-7.677, 8.478, 28.936], [-2.331, 3.586, 28.888], [0.936, 5.245, 29.029], [-1.756, 7.844, 28.88]]}}], "notes_on_the_results": {"notes": ["in cell 1 the two interfaces together are rich in the semiconductor's anions, as the search could choose among a face's endings and add atoms; a real contact with fewer to draw on could have another barrier", "in its cell the two crystals have mixed, so the interface isn't abrupt: the barrier there is that of the mixed layer found, and not of the contact's own crystal and face, and the interface energy includes the heat of that reaction, as far as this thin cell and short search let it go", "the search could add or remove atoms at the chemical potentials given, as if from a reservoir, and the interface energy includes what that gained; had the two crystals been their only source, with pure elements left over, the same cells would give −2.94 J/m², or less if those elements reacted in turn", "the calculated gap is 0.2 to 0.4 eV narrower than the measured one"]}, "run_times": ["structure search with the learned potential PET-MAD, 3 runs (163 to 194 atoms): 668 to 787 s each on 16 vCPUs (AMD EPYC, Intel Xeon).", "r²SCAN relaxation in our DFT code (163 atoms): 737 s on 16 vCPUs (AMD EPYC).", "r²SCAN single point in our DFT code (163 atoms): 994 s on 16 vCPUs (AMD EPYC)."]}